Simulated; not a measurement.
{"formula": "ZrNi4", "space_group": "C2/m", "property": "electric field gradients and quadrupole couplings", "method": {"name": "r²SCAN", "program": "our DFT code", "known_error": "In our tests on 74 crystals, none a known magnet or with a U, 83 quadrupole couplings lay typically 10% from the measured ones, but small ones can be far off, and in four salts with nearly degenerate d orbitals Fe's Mössbauer splittings were mostly 1.6 to 3 times too large."}, "notes": ["The gradients are for atoms at rest. Vzz is the tensor's principal value of largest size. A coupling is the size of eQVzz/h, for the isotope's tabulated quadrupole moment Q (Stone, IAEA, INDC(NDS)-0833, 2021). A site's number counts its element's sites in the structure's order.", "The gradient at Ni1, Ni2, Ni3 and Ni4 is less sure than the known error says. In our repeats of gradients over 0.3 × 10²¹ V/m² that passed our other checks, our DFT code's and VASP's sizes differed by over a quarter at 17 of 48 sites of Ni and 12 of 44 of Ir, against 4% of all others.", "The gradients are those of the magnetic state, whose order, uneven filling of the orbitals or slight distortion can give a site a gradient or an asymmetry that the structure's symmetry forbids. Where it makes a site's atoms differ, the largest is given. An NQR line leaves out the hyperfine field of that order, which would split it."], "caution": "Some of these results are doubtful; see the notes after them.", "values": {"sites": {"Zr1": {"Vzz_1e21_V_per_m2": 8.09, "asymmetry": 0.06, "isotope": "91Zr", "quadrupole_coupling_size_MHz": 34.4, "highest_NQR_line_MHz": 10.3}, "Zr2": {"Vzz_1e21_V_per_m2": 4.51, "asymmetry": 0.03, "isotope": "91Zr", "quadrupole_coupling_size_MHz": 19.2, "highest_NQR_line_MHz": 5.75}, "Ni1": {"Vzz_1e21_V_per_m2": 0.62, "asymmetry": 0.6, "Vzz_axis": "at 33° to its shortest bond (to Ni)", "isotope": "61Ni", "quadrupole_coupling_size_MHz": 2.45, "highest_NQR_line_MHz": 1.3}, "Ni2": {"Vzz_1e21_V_per_m2": -2.88, "asymmetry": 0.36, "Vzz_axis": "along b", "isotope": "61Ni", "quadrupole_coupling_size_MHz": 11.3, "highest_NQR_line_MHz": 5.77}, "Ni3": {"Vzz_1e21_V_per_m2": -1.49, "asymmetry": 0.49, "Vzz_axis": "at 29° to its shortest bond (to Ni)", "isotope": "61Ni", "quadrupole_coupling_size_MHz": 5.82, "highest_NQR_line_MHz": 3.03}, "Ni4": {"Vzz_1e21_V_per_m2": -3.03, "asymmetry": 0.29, "Vzz_axis": "at 31° to its shortest bond (to Ni)", "isotope": "61Ni", "quadrupole_coupling_size_MHz": 11.9, "highest_NQR_line_MHz": 6.02}}}, "structure": {"cell": {"a": 4.681, "b": 8.153, "c": 10.006, "beta": 99.81}, "sites": [["Zr", "2a", 0, 0, 0], ["Zr", "4i", 0.1334, 0, 0.3541], ["Ni", "4g", 0, 0.3332, 0], ["Ni", "4i", 0.4286, 0, 0.8006], ["Ni", "8j", 0.1478, 0.3349, 0.4071], ["Ni", "8j", 0.1771, 0.2493, 0.8001]], "relaxed_in": "r²SCAN", "starting_structure": "a guess, made by putting other elements into another crystal's structure, and relaxing or resizing it with learned potentials"}, "ground_state": {"method": "r²SCAN", "program": "our DFT code", "energy_above_hull_meV_per_atom": 2, "magnetic_order": "ferromagnetic", "kind_of_order_is_decided_in_this_method": false}, "notes_on_the_results": {"notes": ["By Löwdin's projections, Ni2's d orbitals hold 8.83 electrons, and dxy + dx²−y² − (dxz + dyz)/2 − dz² is +0.04, with z along the axis of Vzz; Ni3's d orbitals hold 8.85 electrons, and dxy + dx²−y² − (dxz + dyz)/2 − dz² is −0.03, with z along the axis of Vzz; Ni4's d orbitals hold 8.84 electrons, and dxy + dx²−y² − (dxz + dyz)/2 − dz² is +0.04, with z along the axis of Vzz. These counts move charge from anions to cations, so they compare only between sites with like neighbours, and to about 0.03 electron. A positive imbalance makes Vzz more positive, but uneven p orbitals, which aren't counted, often outweigh it.", "At Zr1 and Zr2, a coarser mesh of k-points may change the gradient by up to a quarter, or by 0.04 × 10²¹ V/m² where it is small.", "The remaining notes are on the crystal's structure and ground state.", "The magnetic order is undecided, since the lowest states are too close to rank with confidence. DFT often gives a metal weak moments that the real one lacks, so this one's may not be real."]}, "run_times": {"this_property": ["Our DFT code, r²SCAN single point with electric field gradients, 2 runs (15 atoms, spin-polarised): 2.3 min (480 k-points) and 6.4 min (1,176 k-points) on 16 vCPUs (Intel Xeon).", "Our DFT code, r²SCAN single point (15 atoms, 600 k-points, spin-polarised): 3.5 min on 16 vCPUs (Intel Xeon).", "Together these used 3.2 vCPU-hours."]}}